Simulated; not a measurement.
{"formula": "NiVO3", "space_group": "P-1", "property": "effective masses", "method": {"name": "r²SCAN+U without spin–orbit coupling or phonons, as the bare bands' conductivity masses, averaged over each edge's carriers at 300 K", "program": "The DFT code and BoltzTraP2 26.3.1"}, "notes": ["A carrier's mass is the harmonic mean over directions.", "The distance to the next band is the least at one k-point, among the states within 0.1 eV of the edge.", "The moments are held in their order, which a real crystal may have lost at 300 K. Another order, even of nearly the same energy, can halve or double a heavy mass.", "Values are capped at 50 mₑ. A heavier mass is only rough, and the interpolation's noise can make it far too light.", "These masses can depend strongly on the U, and with the same U two codes differed by a quarter in one of our tests. Real carriers in such a crystal may hop as small polarons, which are left out.", "The remaining notes are on the crystal's structure and ground state.", "In our tests on oxides, the gap in r²SCAN with a U missed measured ones by 0.5 eV on average, and was about as often too wide as too narrow.", "r²SCAN+U can choose the wrong magnetic order, or give one to a crystal that really has none."], "caution": "Some of these results are doubtful; see the notes after them.", "structure": {"cell": {"a": 4.896, "b": 4.982, "c": 5.366, "alpha": 62.64, "beta": 64.54, "gamma": 61.33}, "sites": [["Ni", "2i", 0.1519, 0.148, 0.0522], ["V", "2i", 0.3571, 0.3385, 0.4433], ["O", "2i", 0.0723, 0.4438, 0.2618], ["O", "2i", 0.265, 0.9367, 0.7364], ["O", "2i", 0.4596, 0.7284, 0.2599]], "relaxed_in": "r²SCAN+U (U = 2.4 eV on Ni and 1 eV on V)", "starting_structure": "a calculated one from the Materials Project"}, "values": {"electron_mass_mₑ": 5.3, "electron_masses_by_direction_mₑ": {"at 22° from b": 3.3, "at 37° from c": 5.2, "at 32° from the normal to the bc plane": 16}, "electron_density_of_states_mass_mₑ": 7.9, "effective_density_of_conduction_states_at_300_K_per_cm3": 5.6e+20, "distance_to_the_next_conduction_band_of_its_spin_eV": 0.11, "hole_mass_mₑ": 9.5, "hole_masses_by_direction_mₑ": {"at 22° from the normal to the bc plane": 5.0, "at 31° from the normal to the ac plane": 10, "at 28° from c": "over 50"}, "hole_density_of_states_mass_mₑ": 11, "effective_density_of_valence_states_at_300_K_per_cm3": 9.7e+20, "distance_to_the_next_valence_band_of_its_spin_eV": 0.2}, "ground_state": {"method": "r²SCAN+U", "program": "dft", "energy_above_hull_meV_per_atom": 12, "magnetic_order": "antiferromagnetic"}, "notes_on_the_results": {"notes": ["Holes: 4.96 mₑ at 22° from the normal to the bc plane, 10.4 at 31° from the normal to the ac plane and 53 at 28° from c, with a harmonic mean of 9.46. Their density-of-states mass, with all bands and valleys, is 11.4 mₑ. At the edge's own wavevector, the next band of its spin lies 0.36 eV lower. Among the states within 0.1 eV of the edge, that vertical distance falls to about 0.20 eV.", "The gap of these bands, 1.17 eV, is well under HSE06's, 2.68, but HSE06 can overstate the gaps of such compounds, so either may be the nearer.", "The magnetic cell is twice as large as the crystal's primitive cell. That folds the bands, so the next band can be the same one, brought from another wavevector.", "The remaining notes are on the crystal's structure and ground state.", "The crystal's relaxation began in space group P1 with 10 atoms in the primitive cell, and ended within 0.03 Å of the higher symmetry of space group P-1."], "on_the_method": {"known_error": "We have no test on magnets or on bands as narrow as its electrons' and holes', whose masses depend strongly on the functional and the U, and whose real carriers often hop as small polarons."}}, "run_times": {"this_property": ["r²SCAN+U single point with band energies, 6 runs (20 atoms, 224 k-points, spin-polarised): from 22 s (bands at 2 k-points) to 54 s (bands at 162 k-points) on 16 vCPUs, summing to 4.0 min.", "BoltzTraP2, band interpolation and Boltzmann transport (20 atoms, 12 bands, 432 irreducible k-points): 13 s on 4 vCPUs (Intel Xeon).", "Together these used 65 vCPU-minutes."]}}